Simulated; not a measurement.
{"formula": "C11H18O4", "space_group": "P-1", "property": "Bader charges", "method": {"name": "r²SCAN+rVV10, with Bader's analysis of the density", "program": "our DFT code", "known_error": "In our tests on over 100 crystals, our DFT code's and VASP's mean charges of an element differed by 0.01 e in the median, and by about 0.3 e at most, in perchlorates, where our DFT code's match a calculation with all the electrons."}, "notes": ["Sites are numbered by element in the order of the structure's list, and are given only where an element's atoms differ by 0.05 e or more.", "A Bader charge is not an oxidation state: in a salt it's usually smaller, and in an alloy it also counts how the atoms share the space.", "Our own script averages the atoms' charges, and gives any maximum of the density on a bond between two like atoms of a non-metal or metalloid to those atoms.", "The remaining notes are on the crystal's structure and ground state.", "In a crystal of molecules, the gap in r²SCAN+rVV10 was typically 35 to 45% narrower than by G₀W₀ in our tests."], "structure": {"cell": {"a": 6.827, "b": 6.945, "c": 11.881, "alpha": 105.92, "beta": 98.03, "gamma": 97.56}, "sites": [["C", "2i", 0.0442, 0.231, 0.397], ["C", "2i", 0.0726, 0.6081, 0.2147], ["C", "2i", 0.1553, 0.9052, 0.6249], ["C", "2i", 0.173, 0.6342, 0.114], ["C", "2i", 0.2213, 0.5985, 0.3219], ["C", "2i", 0.2353, 0.2833, 0.0766], ["C", "2i", 0.2816, 0.3893, 0.3041], ["C", "2i", 0.2933, 0.1452, 0.9689], ["C", "2i", 0.369, 0.2964, 0.194], ["C", "2i", 0.4, 0.7736, 0.3593], ["C", "2i", 0.4135, 0.605, 0.7972], ["H", "2i", -0.001, 0.7389, 0.2418], ["H", "2i", 0.0432, 0.5284, 0.8165], ["H", "2i", 0.0783, 0.2317, 0.0791], ["H", "2i", 0.1387, 0.0314, 0.5881], ["H", "2i", 0.137, 0.616, 0.3949], ["H", "2i", 0.1823, 0.1325, 0.8906], ["H", "2i", 0.2211, 0.9634, 0.7191], ["H", "2i", 0.2564, 0.818, 0.5775], ["H", "2i", 0.2923, -0.0054, 0.9799], ["H", "2i", 0.328, 0.569, 0.7069], ["H", "2i", 0.3664, 0.1373, 0.192], ["H", "2i", 0.3481, 0.9188, 0.3875], ["H", "2i", 0.3406, 0.708, 0.8578], ["H", "2i", 0.3857, 0.3931, 0.3838], ["H", "2i", 0.4034, 0.4651, 0.8226], ["H", "2i", 0.4423, 0.2054, 0.9567], ["H", "2i", 0.4803, 0.7784, 0.2867], ["H", "2i", 0.5082, 0.7617, 0.433], ["O", "2i", 0.0979, 0.247, 0.2953], ["O", "2i", 0.1455, 0.3164, 0.4952], ["O", "2i", 0.1908, 0.7908, 0.0866], ["O", "2i", 0.2509, 0.4804, 0.0527]], "relaxed_in": "r²SCAN+rVV10", "starting_structure": "a measured one from the Crystallography Open Database"}, "values": {"mean_charges_e": {"C": 0.37, "H": 0.04, "O": -1.19}, "charges_of_unlike_sites_e": {"C1": 1.63, "C2": 0.0, "C3": -0.04, "C4": 1.62, "C5": 0.05, "C6": 0.42, "C7": 0.41, "C8": -0.03, "C9": 0.04, "C10": -0.03, "C11": -0.03, "H1": 0.04, "H2": 0.07, "H3": 0.06, "H4": 0.08, "H5": 0.04, "H6": 0.01, "H7": 0.06, "H8": 0.06, "H9": 0.06, "H10": 0.02, "H11": 0.05, "H12": 0.01, "H13": 0.02, "H14": 0.05, "H15": 0.02, "H16": 0.04, "H17": 0.01, "H18": 0.03, "O1": -1.14, "O2": -1.25, "O3": -1.24, "O4": -1.15}, "mean_basin_volumes_Å3": {"C": 7.7, "H": 6.4, "O": 15.7}}, "ground_state": {"method": "r²SCAN+rVV10", "program": "our DFT code", "energy_above_hull_meV_per_atom": 125, "magnetic_order": "none"}, "notes_on_the_results": {"notes": ["The remaining notes are on the crystal's structure and ground state.", "Its volume ends 6% smaller than in the measured structure from which it began. The calculation leaves out thermal and zero-point expansion."]}, "run_times": {"this_property": ["Our DFT code, r²SCAN+rVV10 single point with Bader charges (66 atoms, 84 k-points): 51 s on 16 vCPUs (Intel Xeon)."]}}